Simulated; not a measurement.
{"formula": "LaCu2", "space_group": "P6/mmm", "property": "relaxed structure and ground state", "method": {"name": "RPBE", "program": "dft", "in_general": "The crystal is relaxed with density functional theory in a plane-wave PAW code, using RPBE, a GGA functional, with spin. DFT starts from a learned potential's guess (PET-MAD or PET-OMat) where that lies near the starting structure, and from the starting structure too where the guess goes far. A few collinear magnetic orders are tried wherever a moment survives, and the relaxation keeps the starting symmetry unless such an order lowers it. All this is at 0 K, for perfectly ordered crystals, without zero-point energy, spin–orbit coupling, a Hubbard U or long-range dispersion forces."}, "values": {"volume_Å3_per_atom": 21.78, "density_g_per_cm3": 6.76, "formation_energy_eV_per_atom": -0.239, "band_gap_eV": 0.0, "magnetic_order": "none"}, "structure": {"cell": {"a": 4.395, "c": 3.905}, "sites": [["La", "1a", 0, 0, 0], ["Cu", "2d", "1/3", "2/3", 0.5]], "relaxed_in": "RPBE", "starting_structure": "a measured one from the Crystallography Open Database", "before_relaxation": {"space_group": "P6/mmm", "cell": {"a": 4.345, "c": 3.819}, "sites": [["La", "1a", 0, 0, 0], ["Cu", "2d", "1/3", "2/3", 0.5]]}}, "measured": ["Measured at an unlisted temperature: a = 4.345 Å and c = 3.819 Å (Cirafici and Palenzona, Journal of the Less-Common Metals 53, 199, 1977; COD 1524225). The relaxed volume is 4.6% larger."], "notes_on_the_results": {"notes": ["Relaxed LaCu₂: space group P6/mmm, 3 atoms in the primitive cell, 21.78 Å³ per atom, 6.76 g/cm³", "Neighbours: La has 12 Cu at 3.20 Å and 2 La at 3.91 Å. Cu has 3 Cu at 2.54 Å and 6 La at 3.20 Å.", "Formation energy: −0.239 eV per atom, from double hcp La (space group P6_3/mmc) and fcc Cu (space group Fm-3m).", "Magnetism: no moments. No lower state came from starting with parallel or opposed spins.", "Band gap (RPBE): none, so it is a metal. The density of states at the Fermi level, averaged over about 0.1 eV, is 0.65 per eV per atom."]}, "run_times": {"this_calculation": ["RPBE single point, 10 runs: from 2 s (3 atoms, 576 k-points, light settings) to 30 s (6 atoms, 384 k-points, spin-polarised, light settings) on 4 vCPUs (Intel Xeon), summing to 2.0 min.", "RPBE relaxation, 2 runs (3 atoms): 29 s (810 k-points, 6 steps) and 40 s (3,825 k-points, 5 steps) on 4 vCPUs (Intel Xeon).", "RPBE single point with band energies (3 atoms, 810 k-points, bands at 263 k-points): 7 s on 4 vCPUs (Intel Xeon).", "Together these used 13 vCPU-minutes."]}}